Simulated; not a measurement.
{"formula": "ZrNbMo", "space_group": "Imma", "property": "relaxed structure and formation energy", "method": {"name": "r²SCAN", "program": "dft", "known_error": "On alloys and other crystals with few anions or none in our tests, it missed measured formation enthalpies by 0.05 eV per atom and volumes by 1.5% on average. Its competing phases and elements may have used any of our builds. Put on one zero, their energies agreed within 0.13 meV per atom in nine of ten, but about one magnetic run in fifty ended in another state."}, "notes": ["A learned potential took the relaxation's first steps, and DFT finished it. No distortion of lower symmetry was looked for, except any that an order of spins or orbitals brings, so the crystal may be unstable against one.", "The hull is built from a list of measured and predicted phases of these elements, in the same method. Most of those were relaxed by a learned potential and then loosely by DFT, which in a few left the potential's cell as it was.", "In our tests the cohesive energies of 22 transition metals missed by 0.4 eV per atom on average, and a compound carries its elements' errors in proportion.", "The states at the Fermi level are averaged over about 0.1 eV.", "The formation energy is relative to ω-Zr (lower in r²SCAN than its usual form), bcc Nb and bcc Mo.", "Our list of phases has no other structure of this formula, so none was compared."], "structure": {"cell": {"a": 5.361, "b": 5.581, "c": 7.688}, "sites": [["Zr", "4e", 0, 0.25, 0.6237], ["Nb", "4a", 0, 0, 0], ["Mo", "4c", 0.25, 0.25, 0.25]], "relaxed_in": "r²SCAN", "before_relaxation": {"source": "a calculated one from the Alexandria database", "space_group": "Imma", "cell": {"a": 5.382, "b": 5.594, "c": 7.713}, "sites": [["Zr", "4e", 0, 0.25, 0.6235], ["Nb", "4a", 0, 0, 0], ["Mo", "4c", 0.25, 0.25, 0.25]]}}, "values": {"formation_energy_eV_per_atom": -0.072, "energy_above_hull_meV_per_atom": 16, "cohesive_energy_eV_per_atom": 5.99, "band_gap_eV": 0.0, "states_at_fermi_level_per_eV_per_atom": 0.92, "unenhanced_sommerfeld_coefficient_mJ_per_K2_per_mol_of_atoms": 2.16, "density_g_per_cm3": 8.09, "volume_Å3_per_atom": 19.17, "magnetic_order": "none", "dimensions_of_bonding": 3, "is_polar": false, "nearest_neighbours_Å": {"Mo–Mo": 2.68, "Nb–Mo": 2.73, "Zr–Nb": 3.17}, "neighbours": {"Zr": "6 Nb (4 at 3.17 and 2 at 3.21 Å), 6 Mo (2 at 3.17 and 4 at 3.24 Å) and 4 Zr (2 at 3.31 and 2 at 3.38 Å)", "Nb": "4 Mo at 2.73 Å, 2 Nb at 2.79 Å and 6 Zr (4 at 3.17 and 2 at 3.21 Å) [icosahedron]", "Mo": "2 Mo at 2.68 Å, 4 Nb at 2.73 Å and 6 Zr (2 at 3.17 and 4 at 3.24 Å) [icosahedron]"}, "lowest_mixture_of_other_formulas": [{"formula": "Nb5Mo4", "space_group": "P-3m1", "share_of_atoms": 0.6, "formation_energy_eV_per_atom": -0.125, "structure_is_by_analogy": true}, {"formula": "Zr", "share_of_atoms": 0.3}, {"formula": "ZrMo2", "space_group": "Fd-3m", "share_of_atoms": 0.1, "formation_energy_eV_per_atom": -0.13, "structure_is_from": "the Materials Project"}], "energy_above_that_mixture_meV_per_atom": 16}, "notes_on_the_results": {"notes": ["The relaxed crystal is itself among the listed phases, one built by analogy with a form of ZrVMo.", "No lower state came from starting with parallel or opposed spins."]}, "run_times": {"relaxation_and_ground_state": ["The learned potential PET-MAD, first guess at the structure, which DFT may not use (6 atoms): 11 s on 4 vCPUs (Intel Xeon).", "r²SCAN single point, 15 runs: from 7 s (6 atoms, 300 k-points, light settings) to 24 s (12 atoms, 150 k-points, spin-polarised, light settings) on 4 vCPUs (AMD EPYC), summing to 3.3 min.", "r²SCAN single point, 3 runs (spin-polarised, light settings): from 10 s (12 atoms, 160 k-points) to 13 s (12 atoms, 192 k-points) on 16 vCPUs (AMD EPYC), summing to 34 s.", "r²SCAN relaxation (6 atoms, 7×7×7 k-mesh, 5 steps): 14 s on 4 vCPUs (AMD EPYC).", "r²SCAN single point with band energies (6 atoms, 400 k-points, bands at 280 k-points): 8 s on 16 vCPUs (AMD EPYC).", "Together these used 26 vCPU-minutes."]}}